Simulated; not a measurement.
{"formula": "C14H9Cl3N2", "space_group": "P-1", "property": "effective masses", "method": {"name": "r²SCAN+rVV10 without spin–orbit coupling or phonons, as the bare bands' conductivity masses, averaged over each edge's carriers at 300 K", "program": "The DFT code and BoltzTraP2 26.3.1"}, "notes": ["A carrier's mass is the harmonic mean over directions.", "The distance to the next band is the least at one k-point, among the states within 0.1 eV of the edge.", "A density-of-states mass gives the effective density of states at 300 K, and can lie under the conductivity mass where a band isn't parabolic.", "Values are capped at 50 mₑ. A heavier mass is only rough, and the interpolation's noise can make it far too light.", "Coordinates of k are in the reciprocal axes of the conventional cell.", "The remaining notes are on the crystal's structure and ground state.", "In a crystal of molecules, the gap in r²SCAN+rVV10 was typically 35 to 45% narrower than by G₀W₀ in our tests."], "caution": "Some of these results are doubtful; see the notes after them.", "values": {"electron_mass_mₑ": 18, "electron_masses_by_direction_mₑ": {"at 3° from [110]": 7.0, "at 7° from [1−1−1]": "over 50", "at 18° from [1−11]": "over 50"}, "electron_density_of_states_mass_mₑ": 11, "effective_density_of_conduction_states_at_300_K_per_cm3": 9.3e+20, "conduction_bottom_at": "near k = (−0.4, 0.4, 0.25)", "distance_to_the_next_conduction_band_eV": 0.08, "hole_mass_mₑ": 7.4, "hole_masses_by_direction_mₑ": {"along b": 2.8, "at 16° from the normal to the ab plane": 22, "at 24° from a": "over 50"}, "hole_density_of_states_mass_mₑ": 8.5, "effective_density_of_valence_states_at_300_K_per_cm3": 6.2e+20, "valence_top_at": "zone-boundary point k = (0.5, 0, 0)", "distance_to_the_next_valence_band_eV": 0.17}, "structure": {"cell": {"a": 6.38, "b": 7.896, "c": 13.692, "alpha": 105.86, "beta": 93.66, "gamma": 108.61}, "sites": [["C", "2i", 0.0472, 0.2083, 0.1061], ["C", "2i", 0.0551, 0.724, 0.0723], ["C", "2i", 0.168, 0.2996, 0.9628], ["C", "2i", 0.1701, 0.3727, 0.8253], ["C", "2i", 0.1751, 0.8163, 0.9287], ["C", "2i", 0.222, 0.2657, 0.0541], ["C", "2i", 0.2298, 0.7822, 0.0197], ["C", "2i", 0.2423, 0.6861, 0.2294], ["C", "2i", 0.2482, 0.9543, 0.3827], ["C", "2i", 0.3124, 0.8406, 0.6253], ["C", "2i", 0.3572, 0.8788, 0.3063], ["C", "2i", 0.3557, 0.1298, 0.4547], ["C", "2i", 0.424, 0.7702, 0.5497], ["C", "2i", 0.4235, 0.0163, 0.6973], ["H", "2i", 0.0776, 0.8744, 0.387], ["H", "2i", 0.1414, 0.7599, 0.6278], ["H", "2i", 0.1832, 0.5809, 0.2685], ["H", "2i", 0.3035, 0.8608, 0.8837], ["H", "2i", 0.2725, 0.1874, 0.5148], ["H", "2i", 0.3583, 0.6463, 0.1805], ["H", "2i", 0.3369, 0.0726, 0.7565], ["H", "2i", 0.3925, 0.287, 0.084], ["H", "2i", 0.3999, 0.7972, 0.047], ["N", "2i", 0.0491, 0.6749, 0.1617], ["N", "2i", 0.3061, 0.3597, 0.8961], ["Cl", "2i", 0.1104, 0.1659, 0.221], ["Cl", "2i", 0.2581, 0.4525, 0.7257], ["Cl", "2i", 0.2834, 0.5546, 0.4568]], "relaxed_in": "r²SCAN+rVV10", "starting_structure": "a measured one from the Crystallography Open Database"}, "ground_state": {"method": "r²SCAN+rVV10", "program": "dft", "energy_above_hull_meV_per_atom": 308, "magnetic_order": "none"}, "notes_on_the_results": {"notes": ["Electrons, whose edge lies at a point near k = (−0.4, 0.4, 0.25): 6.96 mₑ at 3° from [110], 71 at 7° from [1−1−1] and 74 at 18° from [1−11], with a harmonic mean of 17.5. Their density-of-states mass, with all bands and valleys, is 11.1 mₑ. At the edge's own wavevector, the next band lies 0.13 eV higher. Among the states within 0.1 eV of the edge, that vertical distance falls to about 0.08 eV.", "Holes, whose edge lies at the zone-boundary point k = (0.5, 0, 0): 2.81 mₑ along b, 22.1 at 16° from the normal to the ab plane and 440 at 24° from a, with a harmonic mean of 7.44. Their density-of-states mass, with all bands and valleys, is 8.49 mₑ. At the edge's own wavevector, the next band lies 0.40 eV lower. Among the states within 0.1 eV of the edge, that vertical distance falls to about 0.17 eV.", "HSE06 puts the conduction bottom at zone-boundary point k = (0.5, −0.5, 0), so the electrons' masses may differ from these.", "The remaining notes are on the crystal's structure and ground state.", "Its volume ends 6% smaller than in the measured structure from which it began. The calculation leaves out thermal and zero-point expansion."], "on_the_method": {"known_error": "We have no test on crystals of molecules or on bands as narrow as its electrons' and holes', whose masses depend strongly on the functional, and whose real carriers often hop as small polarons."}}, "run_times": {"this_property": ["r²SCAN+rVV10 single point with band energies, 5 runs (56 atoms, 18 k-points): from 6 s (bands at 2 k-points) to 48 s (bands at 320 k-points) on 16 vCPUs, summing to 2.7 min.", "BoltzTraP2, band interpolation and Boltzmann transport (56 atoms, 8 bands, 310 irreducible k-points): 6 s on 4 vCPUs (AMD EPYC).", "Together these used 43 vCPU-minutes."]}}